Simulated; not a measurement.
{"formula": "K2ZnCoF6", "space_group": "Fm-3m", "property": "altermagnetism and spin splitting", "method": {"name": "r²SCAN+U (U = 2.3 eV on Co)", "program": "dft", "known_error": "Its classing of a given order agreed with a second analysis for all 137 antiferromagnets in our tests, so it is as sure as the calculated order and structure."}, "notes": ["These values belong to the calculated collinear order, which may well not be the real one, and another order would have others.", "The remaining notes are on the crystal's structure and ground state.", "In our tests on five chlorides and bromides, the gap in r²SCAN with a U was up to 1.5 eV too narrow. We have tested no fluoride, whose gap may be several eV too narrow.", "r²SCAN+U can choose the wrong magnetic order, or give one to a crystal that really has none."], "structure": {"cell": {"a": 8.114}, "sites": [["K", "8c", 0.25, 0.25, 0.25], ["Zn", "4a", 0, 0, 0], ["Co", "4b", 0.5, 0.5, 0.5], ["F", "24e", 0.2491, 0, 0]], "relaxed_in": "r²SCAN+U (U = 2.3 eV on Co)", "starting_structure": "a calculated one from the Alexandria database"}, "values": {"is_altermagnet": false, "largest_spin_moment_within_a_sphere_μB": 2.64}, "ground_state": {"method": "r²SCAN+U", "program": "dft", "energy_above_hull_meV_per_atom": 2, "magnetic_order": "antiferromagnetic"}, "notes_on_the_results": {"notes": ["In the calculated order, spins are opposed in 2/3 of the Co–Co pairs at 5.74 Å and in none at 8.11 Å. The real crystal's pattern can be another.", "It isn't an altermagnet, since a translation takes one spin's atoms to the other's, which makes the two spins' bands the same at every k-point. None of the orders that were searched is one."]}}